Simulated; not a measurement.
{"material": "amorphous Ge₄₅Te₃₉Se₁₆", "family": "selector and phase-change alloys", "design": {"base": "Ge", "second": "Se", "second_percent": 16, "third": "Te", "third_percent": 39, "fourth": null, "fourth_percent": 0}, "nominal_atomic_percent": {"Ge": 45.0, "Se": 16.0, "Te": 39.0}, "method": "One cell of this glass, which learned potentials quenched from the melt and DFT then relaxed. One cell's values scatter about the glass's. The melts were cooled under a load, which was chosen to bring six trial glasses near their measured densities. So fast a quench leaves more disorder than a real glass has, and the composition may really crystallise or unmix. VASP then calculated the cells in r²SCAN+rVV10 at one k-point, without spin. A cell counts as relaxed if no force is over 0.15 eV/Å. A learned potential proposes how the ions follow a strain or a field, and directions in which it slides are pinned. That can leave one cell's modulus a fifth too high. The moduli are Voigt's averages, an upper bound. Neighbours are counted within 0.4 Å of the sum of their covalent radii but not across four-membered rings, and their means are over the atoms. The mean bond length averages each kind of bond's median. The formation energy is from the elements' crystals and molecules, whose runs had their own cutoff and k-meshes, with no correction. The electrons' responses are plain r²SCAN's. The spectrum is of independent electrons on a finer mesh, with the empty bands raised by HSE06's shift. Tauc's line is fitted where α is 100,000 to 400,000 per cm. The index is at 1550 nm, from that spectrum alone. The index leaves out the defects' absorption, below the Tauc gap or under 0.25 eV in r²SCAN. A nearly gapless cell's index can be a fifth from the others'.", "check_against_measurements": {"summary": "Against measurements on chalcogenide films and glasses, this method's mean error, and its root-mean-square error in a change, were: density 3% low and 4% (32 cases, and 1 with no value); Young's modulus 14% low and 20% (32 cases); index 7% high and 11% (18 cases); dielectric constant κ 4% high and 24% (8 cases, and 2 with no value); Tauc gap 22% low and 29% (27 cases). Over amorphous materials of all sorts, they were 1% high and 2% for 50 bond lengths, and 1% high and 13% for 53 coordination numbers. Between like materials the Tauc gap did no better than predicting no change. There were too few cases to judge dielectric constant κ. No formation energy or thermal conductivity was compared.", "properties": {"density": {"bar": "met", "least_change_taken_as_resolved": "10%"}, "Young's modulus": {"bar": "missed, with an error in a change of 20%, against a bar of 13% and 44% for predicting no change", "least_change_taken_as_resolved": "22%"}, "refractive index": {"bar": "missed, with an error in a change of 11%, against a bar of 3.5% and 22% for predicting no change", "least_change_taken_as_resolved": "13%"}, "mean bond length": {"bar": "missed, with an error in a change of 2.7% among films, against a bar of 2% and 22% for predicting no change", "least_change_taken_as_resolved": "4%"}, "mean coordination number": {"bar": "missed, with an error in a change of 13% (15% among films), against a bar of 10% and 69% for predicting no change", "least_change_taken_as_resolved": "17%"}}, "failed": {"Tauc gap, between like materials": "an error in a change of 29%, against a bar of 9% and 24% for predicting no change"}}, "atoms_in_the_cell": {"Ge": 45, "Se": 16, "Te": 39}, "density_g_per_cm3": 5.287, "youngs_modulus_gpa": 27.591, "mean_coordination": 2.86, "mean_bond_length_angstrom": 2.634, "formation_energy_ev_per_atom": 0.004, "static_dielectric_constant": 28.168, "refractive_index": 4.469, "tauc_gap_ev": 0.419, "bulk_modulus_gpa": 21.179, "shear_modulus_gpa": 10.754, "electronic_dielectric_constant": 16.258, "hse06_gap_between_levels_at_gamma_ev": 0.69, "failures": [], "structure_from_the_learned_potential": {"cubic_cell_side_angstrom": 14.394, "positions_angstrom": {"Ge": [[5.282, 2.441, 7.47], [11.894, 7.447, 0.83], [2.355, 3.819, 4.891], [11.003, 6.258, 7.809], [8.832, 14.296, 4.332], [13.826, 12.935, 11.173], [9.337, 13.162, 13.249], [5.874, 3.123, 4.976], [11.005, 2.336, 2.935], [4.89, 8.723, 9.189], [12.902, 13.419, 2.266], [4.49, 11.234, 14.132], [7.635, 8.651, 14.107], [0.868, 11.036, 4.504], [5.699, 3.884, 1.345], [8.22, 10.562, 7.451], [0.077, 7.158, 9.33], [9.229, 2.359, 7.247], [10.315, 12.149, 4.564], [4.859, 0.136, 2.537], [3.629, 1.528, 12.922], [4.562, 11.12, 3.59], [13.68, 7.894, 6.238], [1.117, 9.204, 11.176], [8.579, 7.368, 8.065], [4.758, 13.488, 9.672], [9.274, 4.178, 3.571], [12.774, 3.184, 8.271], [13.529, 2.498, 3.236], [4.118, 10.555, 6.069], [4.092, 8.064, 12.582], [6.676, 0.399, 10.496], [0.934, 4.222, 10.607], [10.408, 1.207, 10.81], [3.585, 12.272, 11.658], [6.412, 5.095, 12.035], [2.336, 4.627, 13.822], [11.302, 9.944, 1.077], [9.947, 6.02, 0.262], [6.037, 0.923, 12.814], [12.997, 6.306, 2.782], [1.489, 0.048, 4.473], [12.025, 9.709, 8.797], [12.735, 4.528, 12.802], [5.331, 6.445, 6.505]], "Se": [[3.359, 2.642, 0.687], [6.445, 6.554, 8.91], [2.475, 10.889, 10.021], [0.152, 9.386, 7.878], [11.347, 8.313, 6.404], [0.208, 0.68, 1.903], [10.681, 1.346, 5.161], [6.001, 12.944, 4.038], [3.448, 7.14, 10.507], [3.497, 1.52, 4.433], [0.505, 2.376, 9.166], [14.324, 5.822, 7.11], [0.266, 3.126, 12.818], [10.168, 11.797, 6.958], [3.54, 8.349, 6.971], [11.97, 7.385, 9.865]], "Te": [[8.896, 9.485, 9.686], [11.55, 0.666, 8.433], [11.591, 5.11, 4.595], [9.759, 10.4, 13.342], [4.696, 5.221, 3.67], [5.399, 9.371, 1.944], [3.549, 3.705, 11.403], [7.56, 0.389, 6.742], [7.075, 2.818, 9.525], [0.43, 4.524, 2.15], [11.04, 3.65, 0.162], [3.495, 4.536, 7.467], [8.815, 6.717, 12.392], [5.856, 11.852, 7.645], [14.383, 2.192, 5.697], [12.041, 14.37, 12.509], [13.624, 13.218, 8.581], [2.161, 12.242, 6.573], [13.039, 12.723, 4.804], [6.03, 9.861, 12.236], [9.898, 9.867, 3.262], [7.686, 8.615, 5.822], [6.624, 13.365, 0.025], [3.392, 0.81, 8.36], [8.044, 4.538, 5.97], [8.1, 6.063, 2.1], [5.136, 6.319, 14.202], [8.669, 13.14, 10.535], [1.7, 14.069, 12.357], [11.406, 3.996, 10.626], [0.041, 8.306, 3.773], [10.543, 14.303, 1.666], [13.553, 6.97, 13.291], [2.13, 9.318, 13.725], [7.035, 1.893, 2.814], [2.411, 12.203, 2.518], [13.475, 11.388, 0.743], [13.111, 10.446, 11.553], [7.463, 2.999, 13.485]]}}, "structure_relaxed_by_dft": {"cubic_cell_side_angstrom": 14.401, "positions_angstrom": {"Ge": [[5.113, 2.808, 7.616], [11.795, 7.366, 0.761], [2.144, 3.881, 4.765], [10.998, 6.271, 7.876], [8.81, 14.211, 4.33], [13.855, 13.174, 11.243], [9.277, 13.095, 13.225], [5.971, 3.156, 5.204], [10.982, 2.142, 2.935], [4.615, 8.953, 9.409], [13.087, 13.244, 2.252], [4.523, 11.151, 14.388], [7.715, 8.584, 14.086], [0.957, 10.825, 4.781], [6.055, 4.251, 1.69], [8.441, 10.616, 7.351], [0.219, 7.231, 9.134], [9.328, 2.177, 7.186], [10.447, 12.137, 4.378], [4.72, 0.308, 2.524], [3.452, 1.478, 12.925], [4.621, 11.184, 3.705], [13.707, 7.846, 6.072], [1.107, 9.12, 11.205], [8.613, 7.401, 8.16], [4.672, 13.618, 9.451], [9.305, 4.18, 3.574], [12.679, 3.352, 8.119], [13.513, 2.308, 3.158], [4.297, 10.65, 6.172], [4.062, 8.027, 12.682], [6.585, 0.395, 10.426], [0.8, 4.389, 10.687], [10.426, 1.378, 10.8], [3.795, 12.168, 11.42], [6.18, 4.987, 12.114], [2.153, 4.549, 13.794], [11.333, 9.869, 0.985], [9.804, 5.973, 0.208], [5.878, 0.826, 12.771], [12.922, 6.247, 2.725], [1.523, 14.319, 4.438], [12.023, 9.783, 8.553], [12.595, 4.455, 12.761], [5.494, 6.633, 6.774]], "Se": [[3.104, 2.531, 0.614], [6.526, 6.679, 9.12], [2.481, 10.764, 9.907], [0.249, 9.397, 7.604], [11.361, 8.293, 6.382], [0.31, 0.577, 1.853], [10.761, 1.161, 5.194], [5.778, 13.174, 4.211], [3.37, 7.092, 10.614], [3.422, 1.612, 4.382], [0.454, 2.713, 9.01], [14.399, 5.781, 6.937], [0.075, 3.01, 12.739], [10.302, 11.931, 6.867], [3.626, 8.452, 7.034], [12.143, 7.497, 9.773]], "Te": [[9.144, 9.59, 9.62], [11.646, 0.69, 8.472], [11.624, 5.052, 4.612], [9.771, 10.299, 13.27], [4.787, 5.211, 3.934], [5.64, 9.557, 1.969], [3.381, 3.597, 11.352], [7.483, 0.388, 6.64], [7.035, 2.841, 9.48], [0.375, 4.425, 2.135], [10.953, 3.624, 0.21], [3.455, 4.821, 7.531], [8.651, 6.61, 12.329], [5.989, 11.666, 7.971], [14.375, 2.103, 5.622], [12.057, 0.167, 12.536], [13.98, 13.53, 8.687], [2.314, 12.357, 6.574], [13.23, 12.618, 4.838], [5.985, 9.874, 12.349], [10.015, 9.741, 3.199], [7.715, 8.613, 5.854], [6.619, 13.358, 0.023], [3.331, 1.017, 8.217], [8.147, 4.48, 6.075], [8.051, 6.248, 2.164], [4.848, 6.123, 14.264], [8.581, 13.147, 10.518], [1.831, 13.636, 12.675], [11.27, 4.133, 10.525], [0.025, 8.267, 3.598], [10.686, 14.092, 1.731], [13.534, 6.856, 13.296], [2.097, 9.295, 13.782], [6.976, 1.923, 2.984], [2.351, 11.958, 2.638], [13.488, 11.343, 0.516], [13.229, 10.644, 11.483], [7.371, 2.862, 13.441]]}}, "run_times": ["melt and quench on a learned NEP in LAMMPS, and an anneal on PET-MAD-S 1.6, 6 runs (100 atoms): 744 to 961 s each on 4 vCPUs (Intel Xeon).", "r²SCAN+rVV10 relaxation in VASP, 5 runs (100 atoms): 601 to 1,015 s each on 16 vCPUs (AMD EPYC).", "r²SCAN response to a field in VASP, 2 runs (100 atoms): 2,320 to 3,292 s each on 16 vCPUs (AMD EPYC, Intel Xeon).", "r²SCAN+rVV10 force constants in VASP, 2 runs (100 atoms): 436 to 627 s each on 16 vCPUs (AMD EPYC, Intel Xeon).", "r²SCAN+rVV10 elastic constants in VASP, 5 runs (100 atoms): 1,027 to 1,802 s each on 16 vCPUs (AMD EPYC).", "HSE06 levels in VASP, 3 runs (100 atoms): 155 to 233 s each on 16 vCPUs (AMD EPYC).", "r²SCAN optical spectrum in VASP, 3 runs (100 atoms): 559 to 793 s each on 16 vCPUs (AMD EPYC, Intel Xeon).", "r²SCAN response to a field in VASP, with no result: 152 s on 16 vCPUs (AMD EPYC)."]}